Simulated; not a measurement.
{"formula": "SrZnCoF6", "space_group": "P-31c", "property": "band gap and magnetic moments under pressure", "method": {"name": "r²SCAN+U (U = 2.3 eV on Co), from cells of slightly less and more volume with the shape and atoms relaxed, at 0 K", "program": "dft", "known_error": "In our tests of r²SCAN on nine mostly stiff crystals without moments, the gap's dE/d ln V was on average 1.0 eV from the measured one and its dE/dP 7 meV per GPa, though a soft crystal's error per GPa can be many times that, and those tests say nothing of a magnet's slopes."}, "notes": ["The remaining notes are on the crystal's structure and ground state.", "In our tests on five chlorides and bromides, the gap in r²SCAN with a U was up to 1.5 eV too narrow. We have tested no fluoride, whose gap may be several eV too narrow.", "r²SCAN+U can choose the wrong magnetic order, or give one to a crystal that really has none."], "caution": "Some of these results are doubtful; see the notes after them.", "structure": {"cell": {"a": 5.343, "c": 10.37}, "sites": [["Sr", "2b", 0, 0, 0], ["Zn", "2c", "1/3", "2/3", 0.25], ["Co", "2d", "2/3", "1/3", 0.25], ["F", "12i", -0.0018, 0.3602, 0.6434]], "relaxed_in": "r²SCAN+U (U = 2.3 eV on Co)", "starting_structure": "a calculated one from the Alexandria database"}, "values": {"gap_slope_with_pressure_meV_per_GPa": -4.5, "gap_slope_with_log_volume_eV": 0.34, "least_direct_gap_slope_with_log_volume_eV": 0.31, "log_moment_slope_with_log_volume": -0.01, "hydrostatic_bulk_modulus_GPa": 74.0}, "ground_state": {"method": "r²SCAN+U", "program": "dft", "energy_above_hull_meV_per_atom": 21, "band_gap_eV": 4.0, "magnetic_order": "ferromagnetic", "kind_of_order_is_decided_in_this_method": false}, "notes_on_the_results": {"notes": ["With 2% less and more volume (steps of 0.02 in ln V), and the shape and atoms relaxed, in the same magnetic order, the pressure changes by +1.54 and −1.42 GPa, which is a bulk modulus of 74.0 GPa. Each 1% of volume changes a by 0.22% and c by 0.55%.", "The r²SCAN+U gap changes by −9 meV when squeezed and by +5 meV when stretched, so dE/d ln V is 0.34 eV and dE/dP is −4.5 meV per GPa. The two sides differ, so that slope is rough.", "The least direct gap changes by −8 meV when squeezed and by +5 meV when stretched, so its dE/d ln V is 0.31 eV and its dE/dP is −4.3 meV per GPa.", "The integral of the spin density's size, which is 0.34 μB per atom, changes by +0.01% when squeezed and by −0.01% when stretched, so d ln m/d ln V is −0.01. The net moment doesn't change.", "A slope of under 1 eV in the volume is within the method's error, so even its sign is unsure.", "The remaining notes are on the crystal's structure and ground state.", "The magnetic order is undecided, since the lowest states are too close to rank with confidence."]}, "run_times": {"this_property": ["r²SCAN+U relaxation in a fixed cell, 5 runs (18 atoms, 196 k-points, spin-polarised): from 13 s (1 step) to 38 s (4 steps) on 16 vCPUs (AMD EPYC), summing to 1.9 min.", "r²SCAN+U single point with band energies, 3 runs (18 atoms, 196 k-points, bands at 32 k-points, spin-polarised): 17 to 22 s each on 16 vCPUs (AMD EPYC), summing to 59 s.", "Together these used 45 vCPU-minutes."]}}